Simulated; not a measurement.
{"formula": "Ba4Nb2TeO12", "space_group": "R3m", "property": "point defect", "of": {"defect": "N on O's site", "site": ["O", "9b", 0.1721, 0.8279, 0.3299]}, "method": {"name": "DD-RSH-CAM supercell at one k-point, with the atoms held where r²SCAN left them after a search in PBEsol, and corrected for its size", "program": "VASP 6.6.1, with our DFT code for the band gap and the permittivities, and pydefect 0.10.1 for the correction", "known_error": "Four deep acceptors' levels were 0.4 to 1.2 eV deeper than measured."}, "notes": ["Each charge's spin was chosen at a k-point that splits degenerate levels, and in PBEsol unless another came close there, so a higher one may be the true one. Only the nearest neighbours are listed, so longer bonds may be left out.", "The remaining notes are on the crystal's structure and ground state.", "In a wide-gap oxide of Ti, V, Nb, Ta, Mo or W, the gap in r²SCAN is typically 0 to 15% below the measured edge of absorption, by our tests."], "caution": "Some of these results are doubtful; see the notes after them.", "values": {"host_band_gap_eV": 5.66, "stable_charges": [3, 2, 1, 0, -1], "transition_levels": [{"charges": "+3/+2", "above_valence_band_eV": 0.9, "below_conduction_band_eV": 4.76}, {"charges": "+2/+1", "above_valence_band_eV": 2.21, "below_conduction_band_eV": 3.45}, {"charges": "+1/0", "above_valence_band_eV": 2.25, "below_conduction_band_eV": 3.41}, {"charges": "0/-1", "above_valence_band_eV": 2.54, "below_conduction_band_eV": 3.12}]}, "structure": {"cell": {"a": 5.793, "c": 28.393}, "sites": [["Ba", "3a", 0, 0, 0], ["Ba", "3a", 0, 0, 0.1478], ["Ba", "3a", 0, 0, 0.4228], ["Ba", "3a", 0, 0, 0.576], ["Nb", "3a", 0, 0, 0.2854], ["Nb", "3a", 0, 0, 0.8642], ["Te", "3a", 0, 0, 0.7063], ["O", "9b", 0.161, 0.839, 0.7402], ["O", "9b", 0.1695, 0.8305, 0.5023], ["O", "9b", 0.1711, 0.8289, 0.9172], ["O", "9b", 0.1721, 0.8279, 0.3299]], "relaxed_in": "r²SCAN", "starting_structure": "a guess, made by putting other elements into another crystal's structure, and relaxing or resizing it with learned potentials"}, "ground_state": {"method": "r²SCAN", "program": "our DFT code", "energy_above_hull_meV_per_atom": 1, "magnetic_order": "none"}, "notes_on_the_results": {"notes": ["Charges from +3 to −1 were calculated, in a supercell of 57 atoms whose images lie 10.0 Å apart. There, at one mean-value k-point, away from Γ, VASP relaxed 23 defect structures with PBEsol, and then, with r²SCAN, the best at each charge that the defect held. A relaxation stops, often at its first step in the second functional, once it is predicted to gain under 4 meV more in the first or 8 meV in the second, and that gain is counted. One that runs out of steps may have up to 50 meV left. The size correction (after Kumagai and Oba) uses a static permittivity of 17 to 35 by axis. Of three sites it is on the one that is lowest at a charge of −1, by 0.13 and 1.06 eV in PBEsol. Its other charges were started only there, and on another site its levels may differ. Of the four sites that O has, only three were calculated.", "VASP then ran DD-RSH-CAM on five of the defect's structures and on the perfect cell, with the atoms held. Those are the states that were stable in r²SCAN or might become so, and the hybrid hasn't tested any other charge. The valence-band top is the perfect cell's highest level, moved by r²SCAN's step from its k-point to the true top, and the gap of 5.7 eV is DD-RSH-CAM's by our DFT code. These values leave out spin–orbit coupling, which narrows the ground state's gap by 0.02 eV. DD-RSH-CAM's share of exact exchange falls from 100% at short range to 23% at long range, which is the inverse of the crystal's electronic permittivity, and is half way between at 0.3 Å. Where a band edge is made of d levels whose shell isn't full, DD-RSH-CAM's gap can be far too wide: by 1 to 3 eV in the monoxides from MnO to NiO (Liu et al., 2020, J. Phys.: Condens. Matter 32, 015502). In our tests it is 0.7 eV too wide in TiO₂, whose shell is empty, and in LiCoO₂, whose cobalt has no moment, it is 6.5 eV where HSE06 gives 4.2.", "As the Fermi level rises through the gap, the defect's charge goes from +3 to +2, then +1, then 0, then −1. (+3/+2) lies 0.90 eV above the valence-band top and 4.76 eV below the conduction-band bottom. (+2/+1) lies 2.21 eV above the valence-band top and 3.45 eV below the conduction-band bottom. (+1/0) lies 2.25 eV above the valence-band top and 3.41 eV below the conduction-band bottom. (0/−1) lies 2.54 eV above the valence-band top and 3.12 eV below the conduction-band bottom.", "Counting from the valence-band top, the study from r²SCAN's energies, in HSE06's gap of 4.4 eV, has (+3/+2) at 0.28 eV; (+2/+1) at 1.05 eV; (+1/0) at 1.30 eV; (0/−1) at 1.58 eV. That puts (+3/+2) 4.15 eV, (+2/+1) 3.38 eV, (+1/0) 3.13 eV and (0/−1) 2.85 eV below HSE06's conduction-band bottom.", "At a charge of −1, it has 1 Nb at 1.96 Å, 1 Te at 2.04 Å and 3 Ba at 2.90 to 3.00 Å, where O had 1 Te at 2.03 Å, 1 Nb at 2.14 Å and 3 Ba at 2.90 to 2.96 Å. At a charge of 0, with one unpaired electron and 66% of the atoms' spin on one N, it has 1 Te at 2.05 Å, 1 Nb at 2.16 Å and 3 Ba at 2.92 to 3.02 Å, where O had 1 Te at 2.03 Å, 1 Nb at 2.14 Å and 3 Ba at 2.90 to 2.96 Å. At a charge of +1, with two unpaired electrons and 69% of the atoms' spin on one N, it has 1 Te at 2.08 Å, 1 Nb at 2.30 Å and 3 Ba at 2.97 to 3.08 Å, where O had 1 Te at 2.03 Å, 1 Nb at 2.14 Å and 3 Ba at 2.90 to 2.96 Å. At a charge of +2, with one unpaired electron and 65% of the atoms' spin on one N, it has 1 O at 1.41 Å, 1 Te at 2.08 Å and 2 Ba at 2.94 to 3.07 Å, where O had 1 Te at 2.03 Å, 1 Nb at 2.14 Å and 3 Ba at 2.90 to 2.96 Å (of which 1 Ba is now 3.27 Å away and 1 Nb is now 2.37 Å away), and lies 0.3 Å off the site, and one O atom has moved 1.2 Å towards the defect's site. At a charge of +3, it has 1 O at 1.23 Å, 1 Te at 2.15 Å and 1 Ba at 2.97 Å, where O had 1 Te at 2.03 Å, 1 Nb at 2.14 Å and 3 Ba at 2.90 to 2.96 Å (of which 2 Ba are now 3.14 to 3.37 Å away and 1 Nb is now 2.48 Å away), and lies 0.4 Å off the site, and one O atom has moved 1.7 Å towards the defect's site.", "At a charge of +3, DD-RSH-CAM leaves a force of 1.5 eV/Å, net of any in the perfect cell, on an atom, so that state might gain up to some tenths of an eV by relaxing.", "The charge +1 is stable by only 0.02 eV, which is within this method's error, so it may not be stable at all. In the study in r²SCAN, the last hole at a charge of +3 is bound hardly more deeply, if at all, than one that traps itself in the perfect crystal, which gains 0.74 eV with its self-interaction avoided. So it may belong or pass to the host, and that charge may not be stable."]}, "run_times": {"this_property": ["Our DFT code, r²SCAN DFPT permittivity and Born charges with their ground state (19 atoms, 32 k-points, further k-points of its own for the field's response): 22 s on 16 vCPUs (AMD EPYC).", "Our DFT code, RPA@r²SCAN dielectric matrix at one q-point with its ground state (19 atoms, 4 k-points, 1,147 empty bands, 150 eV screening cutoff): 20 s on 16 vCPUs (AMD EPYC).", "Our DFT code, DD-RSH-CAM single point (19 atoms, 25 k-points): 40 s on 16 vCPUs (AMD EPYC).", "Our DFT code, DD-RSH-CAM's screened stand-in single point with band energies (19 atoms, 25 k-points, bands at 3 k-points): 2.2 min on 16 vCPUs (AMD EPYC).", "Our DFT code, r²SCAN single point (19 atoms, 32 k-points): 12 s on 4 vCPUs (AMD EPYC).", "Our DFT code, HSE06 single point with band energies (19 atoms, 25 k-points, bands at 3 k-points): 44 s on 16 vCPUs (AMD EPYC).", "Our DFT code, r²SCAN single point with band energies (19 atoms, 64 k-points, bands at 4 k-points): 14 s on 4 vCPUs (AMD EPYC).", "Our DFT code, r²SCAN DFPT Γ-point phonons, permittivity and Born charges with their ground state (19 atoms, 32 k-points, further k-points of its own for the field's response): 43 s on 16 vCPUs (AMD EPYC).", "pydefect, finite-size charge corrections, 29 runs: 2 to 3 s each on 4 vCPUs, summing to 60 s.", "Its runs, timed or not, include those on the perfect crystal, and the semilocal search for the defect's structures."]}}